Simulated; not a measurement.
{"formula": "BiOCl", "space_group": "P4/nmm", "property": "the electronic and static permittivities, Born charges and optical vibrations at Γ", "method": {"name": "the dielectric response, starting from the crystal as relaxed in r²SCAN0", "program": "our DFT code", "run_in": "r²SCAN0", "as_run": ["Our DFT code calculated the response to a field and the vibrations at Γ by perturbation theory in r²SCAN0, for the relaxed crystal."], "by_quantity": ["birefringence: r²SCAN0, of the electrons alone, at long wavelengths; in size", "refractive index: r²SCAN0, of the electrons alone, at long wavelengths"], "in_general": "Perturbation theory gives the electronic permittivity and, except in most magnets, the Born charges. Where it can't take the ground state's functional, another stands in. Harmonic vibrations give the ions' part. Against measurements, r²SCAN's electronic permittivity was typically 5% off (HSE06's 2%), at worst 31% high or 66% low, and the top frequency 3%. Across 120 crystals, r²SCAN's static permittivity was typically 4% off below 20, and 21% above. Our DFT code gives the electrons' response and force constants. A repeat uses VASP. Our own scripts take slopes where runs give only forces or Berry phases, impose symmetry and sum rules, find the modes, and apply Gonze and Lee's formulas."}, "notes": ["Our DFT code calculated the response to a field and the vibrations at Γ by perturbation theory in r²SCAN0, for the relaxed crystal."], "values": {"electronic_permittivity": 4.95, "static_permittivity": 54.5, "refractive_index": 2.224, "birefringence": 0.301, "lowest_optical_vibration_at_Γ_in_cm⁻¹": 65, "highest_vibration_at_Γ_without_the_longitudinal_shift_in_cm⁻¹": 513, "highest_vibration_at_Γ_with_the_longitudinal_shift_in_cm⁻¹": 571}, "structure": {"origin_choice": 2, "cell": {"a": 3.866, "c": 7.579}, "sites": [["Bi", "2c", 0.25, 0.25, 0.1637], ["O", "2a", 0.75, 0.25, 0], ["Cl", "2c", 0.25, 0.25, 0.6575]], "relaxed_in": "r²SCAN0", "starting_structure": "a measured one from the Crystallography Open Database"}, "notes_on_the_results": {"notes": ["Electronic permittivity ε∞, with the ions held: 5.38 in the plane of a and b and 4.08 along c, with a mean of 4.95. Well below the gap and above the vibrations, the mean gives a refractive index of 2.224, and the birefringence is 0.301, with the lower index for a field along c.", "Born charges in e, as means over directions: Bi +4.76 (principal values +3.34, +5.47 and +5.47), O −2.96 (principal values −3.41, −3.41 and −2.07), Cl −1.80 (principal values −2.06, −2.06 and −1.27).", "Static permittivity, with the ions free and the cell held: 77.1 in the plane of a and b and 9.32 along c, with a mean of 54.5. Of the 49.6 that the ions add to the mean, 43.9 comes from the vibration at 76 cm⁻¹ (kinetic energy 77% Cl and 18% Bi). The polar vibrations' mean frequency, weighted by what each adds and taken over inverse squares, is 80 cm⁻¹.", "Optical vibrations at Γ, without the longitudinal shift, in cm⁻¹: 65 (×2), 76* (×2), 138*, 138 (×2), 148, 204, 286* (×2), 414, 461 (×2), 513*. Those marked * are infrared-active. The lowest one's kinetic energy is 99% Bi, and the highest one's 94% O. With the field that a long polar wave brings, the highest frequency in any direction is 571 cm⁻¹."]}, "run_times": {"this_calculation": ["Our DFT code, r²SCAN0 DFPT Γ-point phonons with their ground state (6 atoms, 72 k-points): 2.7 min on 16 vCPUs (Intel Xeon).", "Our DFT code, r²SCAN0 single point (6 atoms, 32 k-points): 7 s on 16 vCPUs (AMD EPYC).", "Our DFT code, r²SCAN0 DFPT permittivity and Born charges with their ground state, 2 runs (6 atoms): 47 s (32 k-points) and 1.9 min (108 k-points) on 16 vCPUs (AMD EPYC).", "Together these used 89 vCPU-minutes."]}}